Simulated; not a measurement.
{"formula": "Sc2RhAg", "space_group": "P4/mmm", "property": "electric field gradients and quadrupole couplings", "method": {"name": "r²SCAN", "program": "dft", "known_error": "In our tests on 74 crystals, 83 quadrupole couplings of various elements lay typically 10% from the measured ones, and within 25% four times in five, though small ones can be far off."}, "notes": ["The gradients are for atoms at rest. Vzz is the tensor's principal value of largest size. A coupling is the size of eQVzz/h, for the isotope's tabulated quadrupole moment Q (Stone, IAEA, INDC(NDS)-0833, 2021)."], "caution": "Some of these results are doubtful; see the notes after them.", "values": {"sites": {"Sc": {"Vzz_1e21_V_per_m2": -0.41, "asymmetry": 0.0, "Vzz_axis": "along c", "isotope": "45Sc", "quadrupole_coupling_size_MHz": 2.18, "highest_NQR_line_MHz": 0.467}, "Rh": {"Vzz_1e21_V_per_m2": -0.06, "asymmetry": 0.0}, "Ag": {"Vzz_1e21_V_per_m2": 0.6, "asymmetry": 0.0}}}, "structure": {"cell": {"a": 3.242, "c": 6.939}, "sites": [["Sc", "2g", 0, 0, 0.2299], ["Rh", "1c", 0.5, 0.5, 0], ["Ag", "1d", 0.5, 0.5, 0.5]], "relaxed_in": "r²SCAN", "starting_structure": "a calculated one from the Alexandria database"}, "ground_state": {"method": "r²SCAN", "program": "dft", "energy_above_hull_meV_per_atom": 12, "magnetic_order": "none"}, "notes_on_the_results": {"notes": ["At Rh and Ag, a coarser mesh of k-points may change the gradient by up to a quarter, or by 0.04 × 10²¹ V/m² where it is small.", "The remaining notes are on the crystal's structure and ground state.", "The crystal's relaxation began in space group Pmmm with 4 atoms in the primitive cell, and ended within 0.03 Å of the higher symmetry of space group P4/mmm.", "Learned potentials relaxed some other structures of this formula and put them higher, and DFT didn't calculate them, so one may still be lower."]}, "run_times": {"this_property": ["r²SCAN single point with electric field gradients (4 atoms, 13,750 k-points): 14 s on 16 vCPUs (AMD EPYC).", "r²SCAN single point with electric field gradients (4 atoms, 5,184 k-points): 22 s on 4 vCPUs (AMD EPYC).", "Together these used 5.2 vCPU-minutes."]}}